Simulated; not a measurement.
{"formula": "Fe2Al3", "space_group": "I4/mmm", "property": "relaxed structure and formation energy", "method": {"name": "r²SCAN", "program": "dft", "known_error": "On magnetic metals in our tests, it missed measured formation enthalpies by 0.08 eV per atom and volumes by 2% on average. Its competing phases and elements may have used one too. Put on one zero, their energies agreed within 0.13 meV per atom in nine of ten, but about one magnetic run in fifty ended in another state."}, "notes": ["A learned potential took the relaxation's first steps, and DFT finished it. No distortion of lower symmetry was looked for, except any that an order of spins or orbitals brings, so the crystal may be unstable against one.", "The hull is built from a list of measured and predicted phases of these elements, in the same method. Most of those were relaxed by a learned potential and then loosely by DFT, which in a few left the potential's cell as it was.", "In our tests the cohesive energies of 22 transition metals missed by 0.4 eV per atom on average, and a compound carries its elements' errors in proportion.", "The states at the Fermi level are averaged over about 0.1 eV.", "A label such as Al1 counts that element's sites, in the structure's order.", "The formation energy is relative to ferromagnetic bcc Fe and fcc Al.", "r²SCAN puts the magnetic metals Cr, Fe and Co too low in energy beside many of their compounds, so one that has been made can seem unstable, most of all where that element is among its competing phases. In our tests, the formation energies of CoSb, Co₂P, Zr₂Co, HfCo₂, FeGe, FeSi and Cr₃Si lay about 0.1 to 0.2 eV per atom above measured ones, but those of Pt's alloys with Cr or Fe (CrPt₃, FePt, FePt₃ and Fe₃Pt) lay about as far below.", "r²SCAN can give a metal moments that are too large, or that the real one lacks, and can choose the wrong order."], "structure": {"cell": {"a": 2.956, "c": 14.215}, "sites": [["Fe", "4e", 0, 0, 0.3987], ["Al", "2a", 0, 0, 0], ["Al", "4e", 0, 0, 0.1894]], "relaxed_in": "r²SCAN", "before_relaxation": {"source": "a calculated one from the Alexandria database", "space_group": "I4/mmm", "cell": {"a": 2.944, "c": 14.309}, "sites": [["Fe", "4e", 0, 0, 0.3987], ["Al", "2a", 0, 0, 0], ["Al", "4e", 0, 0, 0.1884]]}}, "values": {"formation_energy_eV_per_atom": -0.195, "energy_above_hull_meV_per_atom": 56, "cohesive_energy_eV_per_atom": 4.22, "band_gap_eV": 0.0, "states_at_fermi_level_per_eV_per_atom": 0.54, "unenhanced_sommerfeld_coefficient_mJ_per_K2_per_mol_of_atoms": 1.28, "density_g_per_cm3": 5.15, "volume_Å3_per_atom": 12.42, "magnetic_order": "antiferromagnetic", "kind_of_order_is_decided_in_this_method": true, "net_moment_μB_per_formula_unit": 0.0, "dimensions_of_bonding": 3, "is_polar": false, "nearest_neighbours_Å": {"Fe–Al": 2.44}, "neighbours": {"Fe": "9 Al (4 at 2.44, 4 at 2.54 and 1 at 2.97 Å) and 5 Fe (1 at 2.88 and 4 at 2.96 Å)", "Al1": "8 Fe at 2.54 Å and 6 Al (2 at 2.69 and 4 at 2.96 Å)", "Al2": "5 Fe (4 at 2.44 and 1 at 2.97 Å) and 9 Al (1 at 2.69, 4 at 2.71 and 4 at 2.96 Å)"}, "lowest_mixture_of_other_formulas": [{"formula": "Fe3Al4", "space_group": "C2/m", "share_of_atoms": 0.7, "formation_energy_eV_per_atom": -0.251, "structure_is_by_analogy": true}, {"formula": "FeAl2", "space_group": "I4/mmm", "share_of_atoms": 0.3, "formation_energy_eV_per_atom": -0.251, "structure_is_by_analogy": true}], "energy_above_that_mixture_meV_per_atom": 56}, "notes_on_the_results": {"notes": ["Another structure of this formula, one built by analogy with a form of Mn₂Al₃, in space group P4_132, lies 21 meV per atom above the crystal.", "The relaxed crystal is itself among the listed phases, one built by analogy with a form of Ru₂Al₃."]}, "run_times": {"relaxation_and_ground_state": ["The learned potential PET-OMat, first guess at the structure, which DFT may not use (5 atoms): 11 s on 4 vCPUs (Intel Xeon).", "r²SCAN single point, 19 runs: from 3 s (5 atoms, 800 k-points, spin-polarised, light settings) to 29 s (10 atoms, 768 k-points, spin-polarised) on 4 vCPUs, summing to 3.2 min.", "r²SCAN single point, 4 runs (10 atoms, 400 k-points, spin-polarised, light settings): 4 to 10 s each on 16 vCPUs, summing to 24 s.", "r²SCAN relaxation, 8 runs (spin-polarised): from 9 s (10 atoms, 324 k-points, 2 steps) to 85 s (10 atoms, 336 k-points, 6 steps) on 4 vCPUs, summing to 3.5 min.", "r²SCAN single point with band energies (10 atoms, 768 k-points, bands at 302 k-points, spin-polarised): 26 s on 16 vCPUs (AMD EPYC).", "Together these used 41 vCPU-minutes."]}}